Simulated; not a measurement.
{"film": "amorphous TiO₂", "guest": "Mn", "charge": "+2", "method": "Plane-wave PAW DFT in our DFT code, at Γ, in fixed periodic cells with one added atom of the guest. Many starts were proposed by a learned potential, and r²SCAN found every structure here, with a cutoff of 330 eV, coarse grids and a held total spin. Energies are single points at those structures, with a free spin and the program's search for lower electronic states, in r²SCAN, r²SCAN+rVV10 and PBEsol at 570 eV, and in HSE06 and DD-PBE0 at 510 eV. (The cutoffs are smooth, and the program's warnings quote their upper ends, 10% higher.) Another method may prefer another site, spin or path than r²SCAN's. DD-PBE0 is PBE0 with 1/ε∞ of exact exchange, here 0.18. A full shell with a wide gap was tested for a magnetic state only in r²SCAN. There is no spin–orbit coupling, and no thermal or zero-point term. A cell's highest filled and lowest empty Kohn–Sham levels are given where they lie at the guest, shifted for its images, which can put them outside the gap.", "cells": "The film is modelled by 6 periodic cells, with no surface, which were chosen from 8 for a low energy and a wide gap. First the learned potential PET-MAD-S 1.6 quenched them from the melt at a median rate of about 50 K/ps, with springs to keep hot anions from pairing. r²SCAN, in an earlier build of our DFT code, then aged each by keeping whichever of over 100 local disturbances lowered it, and r²SCAN+rVV10 relaxed it to zero stress. This record uses 3 of them.", "check_against_measurements": "This film and charge haven't been checked. In the method's main check, which it missed, singly charged ions' barriers in SiO₂ and As₂Se₃ were about a quarter too low. Six looser comparisons were from 56% too low to 31% too high, and four disputed or doubtful measurements were missed by factors of 2 to 9.", "known_errors": "Cells' barriers scatter by a median 21% of their mean. A missed chain leaves a barrier too high, and a missed site too low. Searched twice as hard from another seed, 11 barriers under 2.8 eV moved by a mean of 7% (37% at worst). Higher ones are usually too high: 11 moved by a mean of 12% (39% at worst), mostly downwards. The RPA, at r²SCAN's structures, differed from 113 full shells' barriers by a mean of 4%, and VASP's r²SCAN from 14 barriers by 1%. In cells four times as large, 9 barriers at charge +1 moved by a mean of 1.4%, and 3 other saddles weren't found again. Real films have rarer and deeper traps, and other defects, than a few small cells do.", "film_alone": {"atoms_in_a_cell": {"O": 72, "Ti": 36}, "density_g_per_cm3": 3.83, "r²SCAN_permittivity_at_Γ_as_a_median_of_three_cells": {"static": 33.0, "optical": 5.44}, "gap_at_Γ_eV": {"r²SCAN": 3.01, "r²SCAN+rVV10": 3.01, "PBEsol": 2.63, "HSE06": 4.2, "DD-PBE0": 4.3}}, "definitions": "A cell's barrier is the highest top on the lowest chain of hops found that takes the guest from its lowest site to a site at least 10 Å away, and counts from the lowest site. The search, in r²SCAN, pulled the guest from the low sites in many directions, ran elastic bands between some of them, converged the saddles that mattered, and relaxed to both sides of each. The other methods were run only at the first site and r²SCAN's one or two highest tops, so they can miss their own highest. It's that atom's own barrier, with no field and no other defect. The charge is the whole cell's, and the barrier has no correction for its images. The film's strain energy is that of its atoms as they stand, with the guest taken away, over the untouched film. Its lasting change compares the last site with the first, each emptied and relaxed. Two of the film's atoms count as bonded up to 0.33 Å over their covalent radii's sum, unless both are Si, Ge, B or P and they share two or more N, O or C neighbours. A bond is listed as broken or made only if their distance also changes by over 0.5 Å, and a metal's contacts with metals, Si or Ge aren't listed.", "this_charge's_mean_energy_over_the_stablest_at_mid-gap_eV": {"r²SCAN": 0.38, "HSE06": 0.17}, "mean_barrier_eV": {"r²SCAN": 2.29, "r²SCAN+rVV10": 2.28, "PBEsol": 1.93, "HSE06": 2.38, "DD-PBE0": 2.31}, "methods_spread_percent_of_r²SCAN's": 20, "methods_agree_on_the_cells'_order": true, "rates": {"about": "log₁₀ of the rate a second of such a move, from each method's mean barrier, with an assumed prefactor of 10¹³ a second, no field, and the film and the charge unchanged. An error of 0.2 eV is 1.5 powers of ten at 400 °C.", "100 °C": {"r²SCAN": -17.9, "r²SCAN+rVV10": -17.8, "PBEsol": -13.1, "HSE06": -19.1, "DD-PBE0": -18.2, "r²SCAN's_slowest_and_fastest_cells": [-22.1, -14.4]}, "400 °C": {"r²SCAN": -4.1, "r²SCAN+rVV10": -4.1, "PBEsol": -1.4, "HSE06": -4.8, "DD-PBE0": -4.3, "r²SCAN's_slowest_and_fastest_cells": [-6.4, -2.2]}}, "by_cell": {"cell 1": {"search": "193 pulls and 12 bands met 66 sites and 15 converged saddles, in 6,021 force calls, of which the last 4,018 gained little or nothing.", "barrier_eV": {"r²SCAN": 2.6, "r²SCAN+rVV10": 2.57, "PBEsol": 2.09, "HSE06": 2.89, "DD-PBE0": 2.77}, "r²SCAN": {"lowest_site": {"film's_bonds_changed": {"broken": {"Ti–O": 3}, "made": {"Ti–O": 3}}, "neighbours_Å": "O 2.08, O 2.08, O 2.09, O 2.12", "guest's_Bader_charge_e": 1.58, "cell's_moment_μB": 5.0, "guest's_Hirshfeld_moment_μB": 4.54, "highest_filled_level": {"over_the_film's_valence_edge_eV": 0.63, "share_on_the_guest": 0.59}, "film's_strain_energy_eV": 1.74, "atoms_within_3.6_Å_of_the_guest_xyz": "O -0.77 -0.79 -1.76; O 0.28 -1.18 1.68; O 1.74 1.15 0.14; O -0.68 1.84 0.82; O -3.02 0.43 0.48; O -1.82 2.03 -1.47; O 2.57 -0.64 -1.65; Ti 0.73 3.04 0.85; O 0.53 0.91 3.17; Ti -1.73 0.61 -2.85; O -2.19 -1.22 2.29; Ti -2.49 2.37 0.31; Ti -0.52 -0.73 3.34; Ti 2.98 0.89 1.57; Ti -0.70 -2.52 -2.37; O -0.12 1.53 -3.18; O 0.57 3.32 -1.08"}, "highest_top": {"distance_from_the_lowest_site_Å": 4.5, "film's_bonds_changed_since_then": {"broken": {"Ti–O": 2}, "made": {"Ti–O": 5}}, "neighbours_Å": "O 1.85, O 1.90, O 1.92", "guest's_Bader_charge_e": 1.48, "cell's_moment_μB": 5.0, "guest's_Hirshfeld_moment_μB": 4.22, "highest_filled_level": {"over_the_film's_valence_edge_eV": 0.92, "share_on_the_guest": 0.5}, "film's_strain_energy_eV": 2.44, "atoms_within_3.6_Å_of_the_guest_xyz": "O -1.81 -0.05 0.38; O 1.49 0.07 1.19; O 0.95 0.05 -1.67; Ti 2.56 0.00 -0.54; O -0.33 2.11 1.59; O 1.88 -2.02 -0.15; Ti -2.33 -1.29 -0.88; O -0.93 -2.12 -1.59; Ti -1.67 0.86 2.16; Ti -0.26 0.92 -2.77; O -0.59 2.39 -1.81; O -2.00 0.13 -2.42; O 0.49 -2.04 2.46; O 2.77 1.74 -0.70; Ti 2.19 -1.89 1.73; O -0.10 0.38 3.37; Ti 1.52 1.37 2.72; O -2.07 -0.99 2.70"}, "hops": [{"top_eV": 1.61, "neighbours_at_the_top_Å": "O 1.94, O 1.96, O 2.02, O 2.50", "next_site_eV": 1.12, "neighbours_there_Å": "O 2.02, O 2.05, O 2.14, O 2.20, O 2.22, O 2.34, O 2.56", "guest_moves_Å": 3.8, "film's_largest_move_Å": 0.9, "lesser_sites_passed": 1}, {"top_eV": 2.6, "neighbours_at_the_top_Å": "O 1.85, O 1.90, O 1.92", "next_site_eV": 1.19, "neighbours_there_Å": "O 2.12, O 2.13, O 2.16, O 2.17, O 2.24, O 2.49", "guest_moves_Å": 3.8, "film's_largest_move_Å": 0.4}, {"top_eV": 2.24, "neighbours_at_the_top_Å": "O 1.87, O 1.89, O 2.15, O 2.39, O 2.43", "next_site_eV": 1.95, "neighbours_there_Å": "O 1.89, O 1.97, O 2.12, O 2.20, O 2.26, O 2.43", "guest_moves_Å": 4.2, "film's_largest_move_Å": 0.7, "lesser_sites_passed": 1}], "film's_bonds_changed_at_the_end": {"broken": {"Ti–O": 4}, "made": {"Ti–O": 4}}, "lasting_change_in_the_film_eV": 0.0}}, "cell 2": {"search": "336 pulls and 23 bands met 72 sites and 20 converged saddles, in 8,807 force calls, of which the last 3,935 gained little or nothing.", "barrier_eV": {"r²SCAN": 2.23, "r²SCAN+rVV10": 2.23, "PBEsol": 2.0, "HSE06": 2.26, "DD-PBE0": 2.2}, "r²SCAN": {"lowest_site": {"film's_bonds_changed": "none", "neighbours_Å": "O 2.02, O 2.09, O 2.13, O 2.19, O 2.27", "guest's_Bader_charge_e": 1.59, "cell's_moment_μB": 5.0, "guest's_Hirshfeld_moment_μB": 4.46, "highest_filled_level": {"over_the_film's_valence_edge_eV": 1.48, "share_on_the_guest": 0.58}, "film's_strain_energy_eV": 1.43, "atoms_within_3.6_Å_of_the_guest_xyz": "O -0.30 -0.57 -1.91; O 0.52 0.87 1.83; O 1.24 -1.73 0.06; O -1.58 -0.74 1.33; O -0.02 2.22 -0.46; O 2.10 0.50 -1.69; O 2.93 0.22 0.62; Ti -0.03 2.79 1.25; O -1.22 -2.74 -0.73; Ti -1.49 0.38 2.78; Ti 2.94 -1.13 -0.73; O -1.78 2.06 1.78; Ti 1.18 -0.44 -3.03; Ti 2.33 0.57 2.38; O -1.87 1.45 -2.43; Ti 0.49 -3.37 0.13; Ti -0.37 2.55 -2.33; Ti -1.32 -2.10 -2.47; Ti -2.32 -2.47 0.89"}, "highest_top": {"distance_from_the_lowest_site_Å": 3.0, "film's_bonds_changed_since_then": {"broken": {"Ti–O": 2}, "made": {"Ti–O": 3}}, "neighbours_Å": "O 2.01, O 2.04, O 2.04, O 2.34, O 2.41, O 2.52, O 2.63", "guest's_Bader_charge_e": 1.54, "cell's_moment_μB": 5.0, "guest's_Hirshfeld_moment_μB": 4.39, "highest_filled_level": {"over_the_film's_valence_edge_eV": 1.07, "share_on_the_guest": 0.58}, "film's_strain_energy_eV": 2.58, "atoms_within_3.6_Å_of_the_guest_xyz": "O 1.34 0.39 -1.45; O -0.71 1.35 1.35; O 0.66 -1.90 0.34; O -1.84 -1.00 1.05; O -2.04 0.63 -1.10; O 2.14 -0.19 1.30; O -0.05 -1.48 -2.18; Ti -2.41 0.95 0.60; Ti -0.77 -2.49 1.30; Ti 2.79 -0.90 -0.42; O -0.19 -0.51 3.13; O 1.68 2.73 0.39; Ti 0.56 0.27 -3.23; Ti 0.67 -3.03 -1.36; Ti 2.09 2.27 -1.49; Ti -0.18 1.46 3.14; O 3.33 1.03 -0.40; O -0.72 1.82 -2.97; Ti 2.83 1.64 1.46"}, "hops": [{"top_eV": 2.23, "neighbours_at_the_top_Å": "O 2.01, O 2.04, O 2.04, O 2.34, O 2.41, O 2.52, O 2.63", "next_site_eV": 1.75, "neighbours_there_Å": "O 1.96, O 1.96, O 1.96, O 2.08, O 2.12", "guest_moves_Å": 3.5, "film's_largest_move_Å": 2.3, "lesser_sites_passed": 2}, {"top_eV": 2.12, "neighbours_at_the_top_Å": "O 1.91, O 1.98, O 2.00, O 2.41, O 2.59", "next_site_eV": 1.91, "neighbours_there_Å": "O 1.95, O 2.09, O 2.12, O 2.17, O 2.17, O 2.29", "guest_moves_Å": 2.8, "film's_largest_move_Å": 1.1, "lesser_sites_passed": 2}, {"top_eV": 2.11, "neighbours_at_the_top_Å": "O 1.94, O 1.94, O 1.99, O 2.55", "next_site_eV": 0.82, "neighbours_there_Å": "O 1.99, O 2.04, O 2.04, O 2.14, O 2.39", "guest_moves_Å": 2.9, "film's_largest_move_Å": 1.2}, {"top_eV": 1.38, "neighbours_at_the_top_Å": "O 1.96, O 2.04, O 2.10, O 2.18", "next_site_eV": 1.05, "neighbours_there_Å": "O 2.01, O 2.11, O 2.13, O 2.13", "guest_moves_Å": 3.0, "film's_largest_move_Å": 0.4, "lesser_sites_passed": 1}, {"top_eV": 1.63, "neighbours_at_the_top_Å": "O 2.26, O 2.29, O 2.33, O 2.36, O 2.38", "next_site_eV": 0.96, "neighbours_there_Å": "O 2.00, O 2.09, O 2.17, O 2.30", "guest_moves_Å": 3.6, "film's_largest_move_Å": 0.6}, {"top_eV": 1.33, "neighbours_at_the_top_Å": "O 1.96, O 2.00", "next_site_eV": 1.0, "neighbours_there_Å": "O 1.93, O 1.98, O 2.05, O 2.25", "guest_moves_Å": 1.6, "film's_largest_move_Å": 0.6}], "film's_bonds_changed_at_the_end": "none", "lasting_change_in_the_film_eV": 0.0}}, "cell 3": {"search": "6 paths that a learned potential proposed, 179 pulls and 11 bands met 86 sites and 25 converged saddles, in 7,395 force calls, of which the last 3,780 gained little or nothing.", "barrier_eV": {"r²SCAN": 2.03, "r²SCAN+rVV10": 2.04, "PBEsol": 1.72, "HSE06": 1.98, "DD-PBE0": 1.95}, "r²SCAN": {"lowest_site": {"film's_bonds_changed": {"broken": {"Ti–O": 5}, "made": {"Ti–O": 6}}, "neighbours_Å": "O 1.96, O 2.06, O 2.09, O 2.10, O 2.10", "guest's_Bader_charge_e": 1.59, "cell's_moment_μB": 5.0, "guest's_Hirshfeld_moment_μB": 4.37, "highest_filled_level": {"over_the_film's_valence_edge_eV": 1.61, "share_on_the_guest": 0.57}, "film's_strain_energy_eV": 1.96, "atoms_within_3.6_Å_of_the_guest_xyz": "O 1.34 0.07 1.42; O -1.47 0.19 1.43; O 0.33 -1.85 -0.92; O 0.13 1.07 -1.80; O -1.82 -0.28 -1.02; Ti 1.80 1.00 -2.47; Ti -1.49 -2.37 -1.60; O 2.94 0.16 -1.33; Ti -3.21 -0.23 0.30; Ti -1.69 0.67 -2.68; Ti 1.38 -1.09 2.96; O -2.65 -2.23 0.02; O -0.09 2.69 2.22; Ti -1.95 2.25 1.87; Ti 2.94 1.06 1.63"}, "highest_top": {"distance_from_the_lowest_site_Å": 6.9, "film's_bonds_changed_since_then": {"broken": {"Ti–O": 7}, "made": {"Ti–O": 6}}, "neighbours_Å": "O 1.86, O 1.95, O 2.04, O 2.19, O 2.62", "guest's_Bader_charge_e": 1.49, "cell's_moment_μB": 5.0, "guest's_Hirshfeld_moment_μB": 4.25, "highest_filled_level": {"over_the_film's_valence_edge_eV": 1.34, "share_on_the_guest": 0.55}, "film's_strain_energy_eV": 2.17, "atoms_within_3.6_Å_of_the_guest_xyz": "O 1.65 -0.28 -0.82; O -0.92 0.28 1.69; O -1.67 0.13 -1.17; O 0.79 2.03 0.21; O 1.07 -1.90 1.44; Ti -2.61 0.01 0.68; O -2.07 -1.81 0.14; Ti 2.60 1.28 -0.23; Ti -0.75 2.25 1.70; Ti 1.97 -2.13 -0.76; Ti -1.61 -1.85 -1.76; O -2.26 2.07 0.70; O 0.32 -3.03 -0.97; O -1.21 2.81 -1.69; O -0.33 -1.81 -3.03; Ti 0.22 -1.68 3.14; Ti -1.98 1.45 -2.59; O 1.65 -0.34 3.15"}, "hops": [{"top_eV": 1.48, "neighbours_at_the_top_Å": "O 1.98, O 2.01, O 2.04, O 2.08, O 2.29", "next_site_eV": 0.7, "neighbours_there_Å": "O 1.97, O 2.00, O 2.07, O 2.19, O 2.22", "guest_moves_Å": 0.5, "film's_largest_move_Å": 1.7, "lesser_sites_passed": 1}, {"top_eV": 1.67, "neighbours_at_the_top_Å": "O 1.95, O 1.96, O 1.98, O 2.59, O 2.65", "next_site_eV": 0.93, "neighbours_there_Å": "O 2.03, O 2.06, O 2.09, O 2.10, O 2.24, O 2.32", "guest_moves_Å": 4.1, "film's_largest_move_Å": 1.0, "lesser_sites_passed": 1}, {"top_eV": 1.43, "neighbours_at_the_top_Å": "O 1.91, O 1.97, O 1.99, O 2.40, O 2.65", "next_site_eV": 0.94, "neighbours_there_Å": "O 1.91, O 1.96, O 2.07, O 2.14, O 2.23, O 2.64", "guest_moves_Å": 2.0, "film's_largest_move_Å": 1.3, "lesser_sites_passed": 3}, {"top_eV": 2.03, "neighbours_at_the_top_Å": "O 1.86, O 1.95, O 2.04, O 2.19, O 2.62", "next_site_eV": 0.51, "neighbours_there_Å": "O 1.98, O 2.04, O 2.04, O 2.10, O 2.44", "guest_moves_Å": 4.6, "film's_largest_move_Å": 1.3, "lesser_sites_passed": 3}, {"top_eV": 1.25, "neighbours_at_the_top_Å": "O 1.93, O 1.94, O 2.05, O 2.17, O 2.42", "next_site_eV": 0.29, "neighbours_there_Å": "O 2.03, O 2.10, O 2.12, O 2.18, O 2.22, O 2.31", "guest_moves_Å": 3.3, "film's_largest_move_Å": 0.8}, {"top_eV": 1.26, "neighbours_at_the_top_Å": "O 1.91, O 1.96, O 2.12, O 2.14, O 2.45", "next_site_eV": 1.01, "neighbours_there_Å": "O 1.91, O 2.01, O 2.02, O 2.24, O 2.25, O 2.32", "guest_moves_Å": 2.7, "film's_largest_move_Å": 1.2}], "film's_bonds_changed_at_the_end": {"broken": {"Ti–O": 9}, "made": {"Ti–O": 8}}, "lasting_change_in_the_film_eV": -0.4}}}, "run_times": ["further relaxations at one charge, in r²SCAN at the searches' cutoff, in our DFT code, 3 runs (109 atoms): 118 to 152 s each on one H100.", "a stretch of the search for hops, in r²SCAN at the searches' cutoff, in our DFT code, 4 runs (109 atoms): 554 to 1,695 s each on one H100.", "bands that could complete a lower chain, in r²SCAN at the searches' cutoff, in our DFT code, 3 runs (109 atoms): 55 to 59 s each on one H100.", "single points in r²SCAN, with the search for lower states, in our DFT code, 9 runs (108 to 109 atoms): 162 to 877 s each on 8 vCPUs (AMD EPYC 9755).", "single points in r²SCAN, then r²SCAN+rVV10, then PBEsol, with the search for lower states, in our DFT code, 7 runs (109 atoms): 276 to 349 s each on 8 vCPUs (AMD EPYC 9755).", "single points in HSE06, then DD-PBE0, with the search for lower states, in our DFT code, 7 runs (109 atoms): 27 to 37 s each on one H100.", "relaxations of the film with the guest taken out, in r²SCAN at the searches' cutoff, in our DFT code, 3 runs (108 atoms): 147 to 363 s each on 4 vCPUs (AMD EPYC 9755).", "searches for saddles and their ends with a learned potential, and not DFT, 2 runs (109 atoms): 570 to 585 s each on one shared H100.", "saddles from proposed paths, in r²SCAN at the searches' cutoff, in our DFT code (109 atoms): 141 s on one H100."]}